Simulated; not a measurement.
{"formula": "RbAg3Se2", "space_group": "C2/m", "property": "relaxed structure and formation energy", "method": {"name": "r²SCAN", "program": "dft", "known_error": "On compounds other than oxides and halides in our tests, it missed measured formation enthalpies by 0.06 eV per atom and volumes by 1.6% on average. Its competing phases and elements may have used any of our builds. Put on one zero, their energies agreed within 0.13 meV per atom in nine of ten, but about one magnetic run in fifty ended in another state."}, "notes": ["A learned potential took the relaxation's first steps, and DFT finished it. No distortion of lower symmetry was looked for, except any that an order of spins or orbitals brings, so the crystal may be unstable against one.", "The hull is built from a list of measured and predicted phases of these elements, in the same method. Most of those were relaxed by a learned potential and then loosely by DFT, which in a few left the potential's cell as it was.", "In our tests the cohesive energies of 22 transition metals missed by 0.4 eV per atom on average, and a compound carries its elements' errors in proportion.", "A label such as Ag1 counts that element's sites, in the structure's order.", "The formation energy is relative to bcc Rb, fcc Ag and trigonal Se.", "r²SCAN puts Cu's and Ag's filled d levels too high, so such a compound's gap is typically 0.6 to 1.1 eV too narrow, and can close."], "caution": "Some of these results are doubtful; see the notes after them.", "values": {"formation_energy_eV_per_atom": -0.523, "energy_above_hull_meV_per_atom": 0, "cohesive_energy_eV_per_atom": 2.92, "band_gap_eV": 0.37, "gap_is_direct": false, "least_direct_gap_eV": 0.41, "density_g_per_cm3": 6.24, "volume_Å3_per_atom": 25.13, "magnetic_order": "none", "dimensions_of_bonding": 3, "is_polar": false, "nearest_neighbours_Å": {"Ag–Se": 2.61, "Rb–Se": 3.51}, "neighbours": {"Rb": "7 Se at 3.51 to 3.69 Å", "Ag1": "3 Se (2 at 2.68 and 1 at 2.74 Å) and 7 Ag at 2.95 to 3.21 Å", "Ag2": "4 Se (1 at 2.62, 1 at 2.71 and 2 at 3.17 Å) and 5 Ag (1 at 2.89, 2 at 2.90 and 2 at 3.02 Å) [AgSe₄ tetrahedron, uneven bonds, angles 88 to 121°]", "Ag3": "3 Se (1 at 2.61 and 2 at 2.76 Å) and 6 Ag at 2.89 to 3.21 Å [1 more Se at 3.50 Å]", "Se1": "6 Ag (4 at 2.62 to 2.76 and 2 at 3.17 Å) and 3 Rb (2 at 3.55 and 1 at 3.69 Å)", "Se2": "4 Ag (1 at 2.61, 2 at 2.68 and 1 at 2.71 Å) and 4 Rb (2 at 3.51 and 2 at 3.64 Å) [SeAg₄Rb₄ square antiprism]"}, "shortest_distances_of_other_pairs_Å": {"Rb–Ag": 3.91}, "lowest_mixture_of_other_formulas": [{"formula": "Rb2Ag4Se3", "space_group": "C2/m", "share_of_atoms": 0.6, "formation_energy_eV_per_atom": -0.625, "structure_is_by_analogy": true}, {"formula": "RbAg7Se4", "space_group": "P4/n", "share_of_atoms": 0.4, "formation_energy_eV_per_atom": -0.334, "structure_is_by_analogy": true}], "energy_above_that_mixture_meV_per_atom": -14}, "measured": ["Measured at an unlisted temperature: a = 16.654 Å, b = 4.407 Å, c = 8.854 Å and β = 113.92° (Bronger et al., Journal of the Less Common Metals, 1978; COD 1510035). The relaxed volume is 1.6% larger. In the measured cell, the relaxed fractional coordinates put every atom within 0.06 Å of its measured place.", "Measured: volume 24.75 Å³/atom (diffraction)."], "structure": {"cell": {"a": 16.639, "b": 4.396, "c": 8.995, "beta": 113.53}, "sites": [["Rb", "4i", 0.1351, 0, 0.0476], ["Ag", "4i", 0.0585, 0, 0.406], ["Ag", "4i", 0.3112, 0, 0.561], ["Ag", "4i", 0.4094, 0, 0.3585], ["Se", "4i", 0.1992, 0, 0.6996], ["Se", "4i", 0.4799, 0, 0.7808]], "relaxed_in": "r²SCAN", "before_relaxation": {"source": "a measured one from the Crystallography Open Database", "space_group": "C2/m", "cell": {"a": 16.654, "b": 4.407, "c": 8.854, "beta": 113.92}, "sites": [["Rb", "4i", 0.1358, 0, 0.0469], ["Ag", "4i", 0.0568, 0, 0.399], ["Ag", "4i", 0.3109, 0, 0.5587], ["Ag", "4i", 0.4078, 0, 0.3559], ["Se", "4i", 0.1993, 0, 0.6971], ["Se", "4i", 0.4808, 0, 0.7801]]}}, "notes_on_the_results": {"notes": ["With a gap as narrow as this crystal's, r²SCAN can put the wrong valley lowest, as it does in Ge.", "Through its 3 Se, Ag1 shares edges with 2 Ag, and corners with 7 Ag (Ag–Se–Ag 65 to 110°). Through its 4 Se, Ag2 shares edges with 5 Ag, and corners with 8 Ag (Ag–Se–Ag 88 to 125°). Through its 3 Se, Ag3 shares an edge with 1 Ag, and corners with 11 Ag (Ag–Se–Ag 65 to 125°). That count leaves out Rb.", "Learned potentials relaxed some other structures of this formula and put them higher, and DFT didn't calculate them, so one may still be lower. The nearest is in space group P-3m1, and is estimated to lie about 25 meV per atom higher.", "The relaxed crystal is itself among the listed phases, one from the Materials Project, and the Materials Project or the COD lists a sample in its space group.", "No moments survive from a start with parallel spins.", "The band gap is indirect, from a point near k = (0.44, 0, −0.33) to Γ. At their nearest, the two edges' k-points lie 0.25 Å⁻¹ apart. The least direct gap lies at Γ. Here k is in the reciprocal axes of the conventional cell."]}, "run_times": {"relaxation_and_ground_state": ["r²SCAN single point, 4 runs (12 atoms): from 11 s (48 k-points, light settings) to 27 s (144 k-points) on 4 vCPUs (AMD EPYC), summing to 66 s.", "r²SCAN single point (12 atoms, 160 k-points): 12 s on 16 vCPUs (AMD EPYC).", "r²SCAN relaxation (12 atoms, 64 k-points, 4 steps): 16 s on 16 vCPUs (AMD EPYC).", "r²SCAN single point with band energies (12 atoms, 80 k-points, bands at 142 k-points): 18 s on 16 vCPUs (AMD EPYC).", "r²SCAN single point with band energies (12 atoms, 80 k-points, bands at 22 k-points): 21 s on 4 vCPUs (AMD EPYC).", "Together these used 18 vCPU-minutes."]}}